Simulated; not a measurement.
{"formula": "Cs2SmYS4", "space_group": "P2/m", "property": "relaxed structure and formation energy", "method": {"name": "r²SCAN+rVV10", "program": "our DFT code"}, "notes": ["A learned potential took the relaxation's first steps, and DFT finished it. No distortion of lower symmetry was looked for, except any that an order of spins or orbitals brings, so the crystal may be unstable against one.", "The hull is built from a list of measured and predicted phases of these elements, in the same method. Most of those were relaxed by a learned potential and then loosely by DFT, which in a few left the potential's cell as it was.", "A label such as Cs1 counts that element's sites, in the structure's order.", "Our list of phases has no other structure of this formula, so none was compared.", "Sm is calculated as trivalent, with its 4f electrons held in the core, so their moment and levels are left out. Its PAW file is pslibrary's, regenerated with an added f projector that was set by agreement with VASP.", "Holding 4f in the core leaves false steps in formation energy from one lanthanide to the next. The energy above the hull mostly cancels these steps. A frozen 4f shell overstates the lanthanides' contraction. In our r²SCAN tests against measured cells, insulators' volumes were typically 2% too large with Pr or Nd and 1 to 2% too small with Dy to Tm, against 0.5% too large with Y, La or Lu. Sm's empty 4f level may really lie below the conduction band, and narrow the gap.", "The gap in r²SCAN+rVV10 is usually too narrow, unless a real 4f level lies inside it."], "values": {"formation_energy_eV_per_atom": -2.164, "energy_above_hull_meV_per_atom": 5, "band_gap_eV": 2.41, "gap_is_direct": true, "least_direct_gap_eV": 2.41, "density_g_per_cm3": 4.49, "volume_Å3_per_atom": 29.3, "magnetic_order_without_4f_moments": "none", "dimensions_of_bonding": 3, "is_polar": false, "nearest_neighbours_Å": {"Y–S": 2.77, "Sm–S": 2.81, "Cs–S": 3.45}, "neighbours": {"Cs1": "6 S (4 at 3.48 and 2 at 3.49 Å)", "Cs2": "6 S at 3.45 Å", "Sm": "6 S (4 at 2.81 and 2 at 2.82 Å) [SmS₆ octahedron, angles 85 to 95°]", "Y": "6 S (2 at 2.77 and 4 at 2.78 Å) [YS₆ octahedron, angles 85 to 95°]", "S1": "1 Y at 2.77 Å, 2 Sm at 2.81 Å and 3 Cs (2 at 3.45 and 1 at 3.49 Å)", "S2": "2 Y at 2.78 Å, 1 Sm at 2.82 Å and 3 Cs (1 at 3.45 and 2 at 3.48 Å)"}, "lowest_mixture_of_other_formulas": [{"formula": "CsYS2", "space_group": "P6_3/mmc", "share_of_atoms": 0.5, "formation_energy_eV_per_atom": -2.181, "structure_is_by_analogy": true}, {"formula": "CsSmS2", "space_group": "P6_3/mmc", "share_of_atoms": 0.5, "formation_energy_eV_per_atom": -2.157, "structure_is_by_analogy": true}], "energy_above_that_mixture_meV_per_atom": 5}, "structure": {"cell": {"a": 7.109, "b": 4.104, "c": 8.377, "beta": 106.42}, "sites": [["Cs", "1a", 0, 0, 0], ["Cs", "1e", 0.5, 0.5, 0], ["Sm", "1f", 0, 0.5, 0.5], ["Y", "1g", 0.5, 0, 0.5], ["S", "2m", 0.233, 0, 0.6856], ["S", "2n", 0.2765, 0.5, 0.3161]], "relaxed_in": "r²SCAN+rVV10", "before_relaxation": {"source": "a calculated one from the Alexandria database", "space_group": "P2/m", "cell": {"a": 7.196, "b": 4.155, "c": 8.426, "beta": 106.54}, "sites": [["Cs", "1a", 0, 0, 0], ["Cs", "1e", 0.5, 0.5, 0], ["Sm", "1f", 0, 0.5, 0.5], ["Y", "1g", 0.5, 0, 0.5], ["S", "2m", 0.2325, 0, 0.6842], ["S", "2n", 0.2767, 0.5, 0.3173]]}}, "notes_on_the_results": {"notes": ["Through its 6 S, Sm shares edges with 2 Sm and 4 Y. Through its 6 S, Y shares edges with 4 Sm and 2 Y. That count leaves out Cs.", "The formation energy is relative to bcc Cs, rhombohedral Sm, hcp Y (ferromagnetic in r²SCAN+rVV10, unlike the real metal; the moments lower that metal by about 40 meV per Y atom) and orthorhombic S₈.", "No moments survive from a start with parallel spins.", "The band gap is direct, at Γ. The conduction bands are as low at the zone-boundary point k = (0.5, 0.5, −0.5), to within 0.01 eV. Here k is in the reciprocal axes of the conventional cell."], "on_the_method": {"known_error": "On compounds with a large volume per atom in our tests, it missed measured formation enthalpies by 0.06 eV per atom and volumes by 1.7% on average. Its competing phases and elements may have used any of our builds. Put on one zero, their energies agreed within 0.13 meV per atom in nine of ten, but about one magnetic run in fifty ended in another state."}}, "run_times": {"relaxation_and_ground_state": ["The learned potential PET-OMat, first guess at the structure, which DFT may not use (8 atoms): 9 s on 4 vCPUs (AMD EPYC).", "Our DFT code, r²SCAN+rVV10 single point, 2 runs (8 atoms): 14 s (36 k-points, spin-polarised) and 14 s (168 k-points) on 4 vCPUs (Intel Xeon).", "Our DFT code, r²SCAN+rVV10 relaxation (8 atoms, 36 k-points, 4 steps): 12 s on 4 vCPUs (Intel Xeon).", "Our DFT code, r²SCAN+rVV10 single point with band energies (8 atoms, 36 k-points, bands at 100 k-points): 5 s on 16 vCPUs (Intel Xeon).", "Our DFT code, r²SCAN+rVV10 single point with band energies (8 atoms, 36 k-points, bands at 30 k-points): 10 s on 4 vCPUs (Intel Xeon).", "Together these used 5.3 vCPU-minutes."]}}